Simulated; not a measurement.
{"material": "amorphous SiO₂/largely crystalline HfO₂ with an oxide layer of 75% Lu and 25% Sc", "family": "dipole layers between amorphous silica and largely crystalline hafnia", "design": {"dopant": "Sc", "codopant": "Lu", "share": 75}, "added_cations_1e14_per_cm2": {"Lu": 5.44, "Sc": 1.81}, "method": "Learned potentials made this structure. NEP89 quenched the two films, and PET-MAD relaxed them, and then, with every mass set to 25 u, melted the middle of the stack at 5000 K, held it at 3200 K for 4.5 ps, cooled it to 1400 K in 9 ps and then to 100 K, and relaxed it. r²SCAN at 500 eV (PAW, Γ point, dipole correction) then relaxed it for up to 12 steps, towards 0.12 eV/Å. Atoms tagged 0 stayed where the potentials put them, and those tagged 2 moved as one body. The undoped stacks' and crystalline oxides' values were calculated beforehand in the DFT code, with the same PAW files. A threshold shift is the vacuum step of a blank, which is the same stack with a layer of HfO₂, less this stack's.", "check_against_measurements": "This method missed its check: for six elements, differences between mean shifts were 0.32 V off, where 0.25 was allowed and predicting no change gives 0.44. That supports a large change's direction, and not its size. The other quantities are unchecked. No measured shift was compared for Lu. Measured with Sc alone, in other stacks: −0.05 V for a whole film of its oxide, with fixed charge taken out (Adachi et al., ECS Transactions 11(4), 157, 2007).", "limits": "There is no silicon channel, gate metal or fixed charge, and the layer was put at the interface by hand. The potentials have no explicit long-range electrostatics. PET-MAD's energies favour large dipoles more than r²SCAN's do, so it probably exaggerates differences between layers. The slab's free faces can set its gap. The melt's height is fixed by an assumed volume for each oxide, which the added thickness mostly repeats.", "note": "This is one small glass. Its step scatters from glass to glass by 0.6 to 1.2 V, depending on the layer, so only the mean of many is a prediction. A state's shares are as the DFT code divides it among the atoms, and another division would give other shares.", "zero_of_the_shifts": "The blank only adds HfO₂ to HfO₂, which should shift nothing, yet its vacuum step lies 0.26 ± 0.05 V from that of the stack with no layer, for an unknown cause. So the zero of these shifts is unsure by about that much, and those from the blank were mostly more negative than the measured ones. This layer's mean shift is negative from the blank and positive from the stack with no layer, so the calculation doesn't show which way it moves a threshold.", "threshold_shift_of_all_cells_V": {"mean": -0.256, "standard_error": 0.078, "cells": 124, "mean_from_the_stack_with_no_layer": 0.012}, "r2SCAN": {"vacuum_step_hafnia_less_silica_eV": -1.149, "slab_gap_eV": 4.274, "highest_filled_state_shares": {"O": 0.95, "Si": 0.0, "Hf": 0.04, "Lu": 0.01, "Sc": 0.0}, "lowest_empty_state_shares": {"O": 0.29, "Si": 0.02, "Hf": 0.04, "Lu": 0.04, "Sc": 0.61}, "threshold_shift_V": -0.496, "largest_force_left_eV_per_angstrom": 0.225, "dopants": {"Lu": {"effective_coordination_number": 4.68, "oxygen_bond_angstrom": 2.172, "share_of_its_oxygens_on_Si": 0.57, "share_of_its_oxygens_on_Hf": 0.43}, "Sc": {"effective_coordination_number": 5.68, "oxygen_bond_angstrom": 2.159, "share_of_its_oxygens_on_Si": 0.82, "share_of_its_oxygens_on_Hf": 0.18}}, "Si_O_Si_bridges": 38, "oxygens_on_one_Si": 20, "O_O_bonds": 0}, "structure_from_the_learned_potentials": {"cell_angstrom": [10.5, 10.5, 29.0], "elements": "O O O O O O Si Si Si O O O Si O Si Si Si Si O O O O O Si O O O Si O O Si O O O Si O O O Si O O Si O O O O O Si Si O Si O O O O O Si O O Si O Si O Si Si Si O O Si O O O O Hf Hf O Hf Hf O O Hf O O O Hf O O O O O O O Hf O Hf O O O O O Hf Hf O O O Hf Hf Hf O Hf O Hf O O O Hf O Hf O O O O O Hf O O O O O Hf O O Hf O Hf O O O Hf O O Hf Hf O Lu Sc O Lu O O Lu O O O O O Lu Lu Sc O O O O Lu", "tags": "11001100000011010001100001110101101101101100000100001011100001010101011112222112122221212122212121222122211211112112121221211112221211111111221211111111111111111111", "positions_angstrom": [[1.395, 0.942, 10.998], [4.483, 8.169, 10.322], [2.245, 6.961, 5.942], [9.739, 0.756, 5.155], [3.272, 2.673, 10.996], [6.867, 3.912, 9.895], [4.377, 3.445, 6.723], [8.325, 4.834, 6.503], [2.793, 5.748, 6.87], [3.972, 4.904, 6.091], [1.731, 2.239, 8.793], [9.006, 8.667, 5.483], [7.65, 0.604, 11.251], [7.565, 10.158, 12.571], [6.05, 4.673, 8.731], [8.92, 1.421, 15.362], [5.438, 9.182, 6.559], [8.047, 7.608, 6.28], [8.058, 1.578, 6.926], [3.367, 5.96, 10.812], [2.85, 5.258, 13.29], [2.16, 9.079, 7.692], [0.265, 2.458, 6.732], [9.608, 6.411, 8.514], [4.755, 3.789, 8.283], [5.685, 3.976, 12.443], [2.522, 7.679, 12.813], [0.12, 10.436, 10.942], [3.973, 8.956, 5.884], [3.78, 9.052, 15.421], [6.451, 1.424, 6.803], [7.353, 2.146, 11.666], [8.937, 8.191, 16.268], [10.213, 9.863, 7.362], [7.465, 7.819, 15.7], [7.985, 4.922, 12.074], [1.187, 9.284, 5.285], [5.617, 6.089, 9.336], [1.004, 2.498, 16.384], [9.506, 5.06, 7.616], [9.349, 6.119, 10.102], [4.149, 6.761, 9.598], [5.422, 9.258, 8.202], [1.712, 4.614, 7.342], [3.032, 2.526, 6.609], [6.487, 8.022, 6.153], [5.645, 2.652, 6.091], [8.81, 6.34, 11.642], [9.346, 2.083, 6.066], [3.34, 6.514, 8.182], [2.411, 8.58, 6.156], [6.914, 4.845, 7.35], [7.84, 7.655, 11.768], [8.411, 7.38, 7.889], [0.513, 9.384, 9.807], [0.048, 9.627, 12.311], [2.581, 1.611, 10.051], [0.404, 7.352, 8.286], [8.251, 6.157, 5.566], [1.647, 2.975, 7.364], [6.047, 0.08, 6.0], [3.485, 6.456, 12.368], [5.942, 1.275, 8.336], [6.978, 3.725, 11.487], [10.173, 9.781, 5.741], [5.254, 0.072, 9.167], [8.738, 3.546, 5.582], [6.36, 10.407, 10.417], [0.667, 8.96, 8.306], [3.743, 0.514, 9.58], [9.131, 0.556, 10.585], [8.902, 7.101, 19.427], [0.904, 8.636, 14.808], [1.981, 4.41, 22.313], [8.978, 4.404, 22.319], [0.23, 0.268, 22.021], [0.235, 6.993, 23.414], [7.186, 8.017, 19.731], [6.959, 4.481, 18.078], [7.232, 5.519, 22.034], [8.022, 0.388, 18.672], [7.232, 0.27, 22.028], [5.484, 5.849, 23.845], [0.214, 2.99, 21.83], [3.731, 1.74, 23.414], [8.829, 9.621, 20.127], [1.98, 0.6, 23.831], [1.264, 6.662, 19.21], [5.478, 3.038, 23.798], [2.08, 9.267, 20.164], [1.99, 8.293, 23.777], [3.748, 8.242, 21.825], [0.226, 1.741, 23.413], [3.776, 9.435, 18.217], [3.739, 6.995, 23.413], [9.527, 0.088, 14.587], [8.985, 8.29, 23.791], [5.264, 4.64, 15.71], [1.985, 5.853, 23.837], [1.973, 3.04, 23.78], [5.485, 9.655, 22.309], [0.064, 8.097, 19.699], [8.981, 0.595, 23.839], [3.734, 0.27, 22.019], [5.489, 8.291, 23.789], [7.314, 3.353, 19.632], [5.192, 9.361, 16.714], [5.484, 4.404, 22.322], [3.636, 6.743, 18.015], [3.609, 2.988, 19.662], [2.037, 4.224, 20.089], [5.4, 5.57, 17.611], [5.476, 0.595, 23.837], [6.574, 1.609, 19.035], [9.094, 4.274, 20.234], [7.229, 1.741, 23.421], [5.658, 6.774, 19.434], [8.98, 9.654, 22.312], [3.807, 4.184, 17.956], [8.988, 5.848, 23.843], [3.739, 2.991, 21.832], [7.592, 1.993, 14.733], [3.736, 5.517, 22.029], [2.164, 0.179, 18.568], [7.726, 6.818, 14.468], [5.389, 3.911, 20.214], [6.248, 7.204, 16.622], [8.972, 3.038, 23.797], [7.227, 2.988, 21.836], [1.983, 9.659, 22.305], [6.935, 9.238, 18.125], [0.231, 5.516, 22.028], [3.918, 8.058, 19.682], [3.606, 1.619, 18.187], [0.211, 3.073, 19.724], [9.158, 1.943, 19.287], [8.823, 0.627, 16.837], [5.458, 0.724, 16.289], [2.052, 5.465, 17.864], [5.45, 9.232, 20.283], [0.229, 8.241, 21.828], [7.237, 6.995, 23.42], [10.36, 9.57, 16.204], [7.238, 8.239, 21.831], [6.066, 0.573, 14.174], [5.809, 8.572, 11.771], [1.714, 1.624, 19.871], [3.666, 3.303, 12.866], [0.862, 3.464, 17.749], [4.755, 9.802, 12.827], [2.839, 9.533, 13.722], [6.751, 9.182, 15.159], [4.38, 1.882, 14.151], [5.041, 6.79, 12.797], [1.36, 5.939, 16.148], [10.106, 2.542, 15.537], [1.143, 6.577, 14.195], [6.219, 5.442, 14.011], [9.074, 8.787, 13.221], [1.174, 0.876, 16.806], [2.303, 2.948, 15.572], [0.464, 9.347, 18.137], [9.96, 6.691, 12.756], [4.311, 2.593, 16.261]]}, "structure_after_r2SCAN": {"cell_angstrom": [10.5, 10.5, 29.0], "elements": "O O O O O O Si Si Si O O O Si O Si Si Si Si O O O O O Si O O O Si O O Si O O O Si O O O Si O O Si O O O O O Si Si O Si O O O O O Si O O Si O Si O Si Si Si O O Si O O O O Hf Hf O Hf Hf O O Hf O O O Hf O O O O O O O Hf O Hf O O O O O Hf Hf O O O Hf Hf Hf O Hf O Hf O O O Hf O Hf O O O O O Hf O O O O O Hf O O Hf O Hf O O O Hf O O Hf Hf O Lu Sc O Lu O O Lu O O O O O Lu Lu Sc O O O O Lu", "tags": "11001100000011010001100001110101101101101100000100001011100001010101011112222112122221212122212121222122211211112112121221211112221211111111221211111111111111111111", "positions_angstrom": [[1.452, 0.928, 11.014], [4.47, 8.168, 10.293], [2.245, 6.961, 5.942], [9.739, 0.756, 5.155], [3.295, 2.72, 10.932], [6.832, 3.889, 9.904], [4.377, 3.445, 6.723], [8.325, 4.834, 6.503], [2.793, 5.748, 6.87], [3.972, 4.904, 6.091], [1.731, 2.239, 8.793], [9.006, 8.667, 5.483], [7.596, 0.531, 11.319], [7.382, 10.037, 12.59], [6.05, 4.673, 8.731], [8.467, 1.341, 15.185], [5.438, 9.182, 6.559], [8.047, 7.608, 6.28], [8.058, 1.578, 6.926], [3.277, 6.009, 10.801], [2.672, 5.256, 13.22], [2.16, 9.079, 7.692], [0.265, 2.458, 6.732], [9.608, 6.411, 8.514], [4.755, 3.789, 8.283], [5.672, 3.946, 12.478], [2.39, 7.705, 12.855], [0.161, 10.416, 10.994], [3.973, 8.956, 5.884], [3.175, 9.42, 15.238], [6.451, 1.424, 6.803], [7.33, 2.098, 11.634], [8.317, 8.262, 16.462], [10.213, 9.863, 7.362], [7.028, 7.82, 15.605], [7.968, 4.862, 12.051], [1.187, 9.284, 5.285], [5.592, 6.068, 9.364], [0.469, 2.38, 16.273], [9.506, 5.06, 7.616], [9.352, 6.02, 10.058], [4.126, 6.755, 9.603], [5.422, 9.258, 8.202], [1.712, 4.614, 7.342], [3.032, 2.526, 6.609], [6.487, 8.022, 6.153], [5.645, 2.652, 6.091], [8.737, 6.262, 11.549], [9.346, 2.083, 6.066], [3.34, 6.514, 8.182], [2.411, 8.58, 6.156], [6.914, 4.845, 7.35], [7.81, 7.595, 11.587], [8.411, 7.38, 7.889], [0.5, 9.402, 9.805], [0.234, 9.639, 12.383], [2.607, 1.623, 10.029], [0.404, 7.352, 8.286], [8.251, 6.157, 5.566], [1.647, 2.975, 7.364], [6.047, 0.08, 6.0], [3.343, 6.488, 12.367], [5.942, 1.275, 8.336], [6.944, 3.676, 11.498], [10.173, 9.781, 5.741], [5.261, 0.067, 9.166], [8.738, 3.546, 5.582], [6.359, 10.377, 10.397], [0.667, 8.96, 8.306], [3.748, 0.512, 9.57], [9.123, 0.454, 10.746], [8.345, 6.88, 19.27], [0.034, 8.329, 14.684], [1.344, 4.148, 22.144], [8.341, 4.142, 22.15], [-0.408, 0.007, 21.853], [-0.403, 6.732, 23.246], [6.568, 7.781, 19.558], [6.279, 4.071, 17.864], [6.595, 5.257, 21.866], [7.47, 0.125, 18.453], [6.595, 0.008, 21.86], [4.846, 5.588, 23.677], [-0.424, 2.728, 21.662], [3.093, 1.479, 23.246], [8.206, 9.38, 19.942], [1.342, 0.339, 23.663], [0.956, 6.65, 19.125], [4.841, 2.776, 23.63], [1.474, 9.118, 20.042], [1.352, 8.032, 23.609], [3.111, 7.981, 21.657], [-0.412, 1.48, 23.245], [3.101, 9.197, 18.061], [3.102, 6.734, 23.245], [9.174, 0.036, 14.456], [8.348, 8.029, 23.623], [4.729, 4.418, 15.429], [1.348, 5.592, 23.669], [1.335, 2.778, 23.612], [4.847, 9.394, 22.141], [-0.519, 7.894, 19.55], [8.344, 0.334, 23.67], [3.096, 0.008, 21.851], [4.852, 8.03, 23.62], [6.681, 3.045, 19.477], [4.549, 9.517, 16.63], [4.847, 4.143, 22.153], [3.148, 6.542, 17.717], [2.992, 2.787, 19.501], [1.424, 4.058, 19.916], [4.888, 5.353, 17.353], [4.838, 0.333, 23.668], [6.017, 1.253, 18.981], [8.443, 4.011, 20.057], [6.591, 1.48, 23.252], [5.121, 6.5, 19.163], [8.343, 9.393, 22.143], [3.259, 3.992, 17.793], [8.35, 5.586, 23.674], [3.101, 2.729, 21.664], [7.177, 1.916, 14.491], [3.099, 5.256, 21.861], [1.564, 0.008, 18.47], [7.554, 7.15, 14.22], [4.782, 3.645, 20.062], [6.022, 6.66, 16.196], [8.334, 2.777, 23.628], [6.589, 2.727, 21.667], [1.345, 9.398, 22.137], [6.227, 9.01, 17.95], [-0.407, 5.254, 21.86], [3.242, 7.79, 19.466], [3.063, 1.393, 18.047], [-0.414, 2.864, 19.56], [8.615, 1.672, 19.072], [8.248, 0.526, 16.626], [5.095, 0.793, 16.22], [1.55, 5.29, 17.772], [4.801, 8.916, 20.115], [-0.409, 7.979, 21.66], [6.599, 6.734, 23.252], [9.83, 9.491, 16.119], [6.601, 7.978, 21.662], [5.671, 0.463, 14.088], [5.791, 8.5, 11.75], [1.143, 1.472, 19.741], [3.628, 3.359, 12.816], [0.32, 3.332, 17.631], [4.572, 9.738, 12.651], [2.582, 9.774, 13.319], [6.045, 9.057, 15.203], [3.867, 1.661, 13.967], [4.913, 6.753, 12.804], [0.87, 5.751, 16.063], [9.587, 2.498, 15.422], [0.948, 6.473, 14.127], [6.081, 5.48, 14.085], [9.075, 8.641, 13.17], [0.575, 0.77, 16.732], [1.764, 2.787, 15.452], [-0.109, 9.214, 18.043], [9.887, 6.61, 12.642], [3.758, 2.474, 16.103]]}, "run_times": ["melt and quench of 2 cells with the learned potential PET-MAD, 64 runs (164 atoms): 2,024 to 5,140 s each on 4 vCPUs (AMD EPYC, Intel Xeon).", "r²SCAN relaxation, 128 runs (164 atoms): 130 to 1,020 s each on 16 vCPUs (AMD EPYC, Intel Xeon).", "HSE06 single point, 4 runs (164 atoms): 425 to 596 s each on 16 vCPUs (AMD EPYC)."]}